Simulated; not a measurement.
{"formula": "Ni2TiGa", "space_group": "P6_3/mmc", "property": "relaxed structure and formation energy", "method": {"name": "r²SCAN", "program": "dft", "known_error": "On alloys and other crystals with few anions or none in our tests, it missed measured formation enthalpies by 0.05 eV per atom and volumes by 1.5% on average. Its competing phases and elements may have used any of our builds. Put on one zero, their energies agreed within 0.13 meV per atom in nine of ten, but about one magnetic run in fifty ended in another state."}, "notes": ["A learned potential took the relaxation's first steps, and DFT finished it. No distortion of lower symmetry was looked for, except any that an order of spins or orbitals brings, so the crystal may be unstable against one.", "The hull is built from a list of measured and predicted phases of these elements, in the same method. Most of those were relaxed by a learned potential and then loosely by DFT, which in a few left the potential's cell as it was.", "In our tests the cohesive energies of 22 transition metals missed by 0.4 eV per atom on average, and a compound carries its elements' errors in proportion.", "The states at the Fermi level are averaged over about 0.1 eV."], "structure": {"cell": {"a": 4.084, "c": 7.19}, "sites": [["Ni", "4f", "1/3", "2/3", 0.587], ["Ti", "2a", 0, 0, 0], ["Ga", "2c", "1/3", "2/3", 0.25]], "relaxed_in": "r²SCAN", "before_relaxation": {"source": "a calculated one from the Open Quantum Materials Database", "space_group": "P6_3/mmc", "cell": {"a": 4.122, "c": 7.261}, "sites": [["Ni", "4f", "1/3", "2/3", 0.5868], ["Ti", "2a", 0, 0, 0], ["Ga", "2c", "1/3", "2/3", 0.25]]}}, "values": {"formation_energy_eV_per_atom": -0.474, "energy_above_hull_meV_per_atom": 81, "cohesive_energy_eV_per_atom": 4.68, "band_gap_eV": 0.0, "states_at_fermi_level_per_eV_per_atom": 0.28, "unenhanced_sommerfeld_coefficient_mJ_per_K2_per_mol_of_atoms": 0.66, "density_g_per_cm3": 7.51, "volume_Å3_per_atom": 12.98, "magnetic_order": "none", "dimensions_of_bonding": 3, "is_polar": false, "nearest_neighbours_Å": {"Ni–Ni": 2.34, "Ni–Ga": 2.42, "Ni–Ti": 2.44}, "neighbours": {"Ni": "4 Ni (1 at 2.34 and 3 at 2.67 Å), 4 Ga (1 at 2.42 and 3 at 2.63 Å) and 3 Ti at 2.44 Å", "Ti": "6 Ni at 2.44 Å and 6 Ga at 2.96 Å", "Ga": "8 Ni (2 at 2.42 and 6 at 2.63 Å) and 6 Ti at 2.96 Å"}, "shortest_distances_of_other_pairs_Å": {"Ti–Ti": 3.6}, "lowest_mixture_of_other_formulas": [{"formula": "TiNi3Ga2", "space_group": "P-3m1", "share_of_atoms": 0.375, "formation_energy_eV_per_atom": -0.481, "structure_is_from": "Alexandria"}, {"formula": "TiNiGa", "space_group": "P-62m", "share_of_atoms": 0.375, "formation_energy_eV_per_atom": -0.58, "structure_is_from": "the Materials Project"}, {"formula": "TiNi3", "space_group": "P6_3/mmc", "share_of_atoms": 0.25, "formation_energy_eV_per_atom": -0.465, "structure_is_from": "the Materials Project"}], "energy_above_that_mixture_meV_per_atom": 40}, "measured": ["Measured on Ni2TiGa (Fm-3m): formation enthalpy -170 kJ/mol (give or take 0.023, by high-temperature direct reaction calorimetry).", "Measured on Ni2TiGa (Fm-3m): formation enthalpy -170 kJ/mol (298 K, direct reaction calorimetry).", "Measured on TiGaNi2 (Fm-3m): volume 12.71 Å³/atom (diffraction)."], "notes_on_the_results": {"notes": ["The formation energy is relative to ferromagnetic fcc Ni, ω-Ti (lower in r²SCAN than its usual form) and α-Ga.", "The crystal lies 81 meV per atom above another structure of this formula, a measured one (COD 1522461) in space group Fm-3m. That structure has a formation energy of −0.555 eV per atom and 12.4 Å³ per atom, and is listed with 4 atoms in its primitive cell. On its own mesh of k-points, that structure's gap is zero in r²SCAN.", "No lower state came from starting with parallel spins.", "Its electrons could fill whole bands, but these overlap the next by at least 1.14 eV."]}, "run_times": {"relaxation_and_ground_state": ["The learned potential PET-OMat, first guess at the structure, which DFT may not use (8 atoms): 7 s on 4 vCPUs (AMD EPYC).", "r²SCAN single point, 5 runs (8 atoms): from 8 s (405 k-points, light settings) to 17 s (1,008 k-points) on 4 vCPUs (Intel Xeon), summing to 67 s.", "r²SCAN relaxation (8 atoms, 405 k-points, 5 steps): 18 s on 4 vCPUs (Intel Xeon).", "r²SCAN single point with band energies (8 atoms, 600 k-points, bands at 168 k-points): 27 s on 4 vCPUs (Intel Xeon).", "Together these used 7.9 vCPU-minutes."]}}